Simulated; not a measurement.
{"formula": "LiTlGa2Cl8", "space_group": "R-3", "property": "refractive index and optical absorption", "method": {"name": "r²SCAN with spin–orbit coupling, by independent particles, with the shift that would give HSE06's gap without the coupling, and without excitons, local fields or phonons", "program": "dft", "known_error": "In our tests it missed 15 measured gaps of compounds of Tl, Pb or Bi by 0.4 eV on average, mostly too low, and eight refractive indices were 4% too high."}, "notes": ["Each transition is smeared by 0.1 eV, which limits how well an onset is placed.", "In our tests on five halides of Tl or Pb, HSE06's gap with the coupling was 0.4 to 1.0 eV narrower than the measured one.", "The remaining notes are on the crystal's structure and ground state.", "Without spin–orbit coupling, the gap in r²SCAN+rVV10 of a halide of Tl or Pb is typically about 10% too narrow.", "With spin–orbit coupling a gap in r²SCAN+rVV10 is usually too narrow, so it needn't be nearer the real one than the gap without."], "structure": {"cell": {"a": 6.198, "c": 26.451}, "sites": [["Li", "3a", 0, 0, 0], ["Tl", "3b", 0, 0, 0.5], ["Ga", "6c", 0, 0, 0.2518], ["Cl", "6c", 0, 0, 0.1693], ["Cl", "18f", -0.0067, 0.3333, 0.7237]], "relaxed_in": "r²SCAN+rVV10", "starting_structure": "a calculated one from the Alexandria database"}, "values": {"refractive_index_at_long_wavelengths": 1.81, "electronic_permittivity": 3.27, "refractive_index_at_589_nm": 1.84, "refractive_index_at_589_nm_by_polarisation": {"across c": 1.85, "along c": 1.83}, "birefringence_at_long_wavelengths": 0.015, "birefringence_at_589_nm": 0.017, "abbe_number": 37, "onset_of_direct_absorption_at_1_per_μm_eV": 5.96, "onset_above_band_gap_eV": 0.03, "onset_of_direct_absorption_at_10_per_μm_eV": 5.96, "direct_absorption_at_589_nm_per_μm": 0, "efficiency_of_an_ideal_solar_cell_0.5_μm_thick_by_direct_absorption_percent": 0.0}, "ground_state": {"method": "r²SCAN+rVV10", "program": "dft", "energy_above_hull_meV_per_atom": 0, "magnetic_order": "none"}, "notes_on_the_results": {"notes": ["Every transition is moved up by 0.87 eV, which without the coupling would make the least direct gap 6.25 eV, as in HSE06. The coupling narrows r²SCAN's least direct gap by 0.29 eV, to 5.09 eV, which the shift makes 5.96 eV. It narrows r²SCAN's band gap by 0.27 eV, and the same change turns the 6.21 eV in HSE06 into 5.93 eV.", "Up to 13 eV, the mean ε₂, smoothed by 0.1 eV, has peaks of 2.9 at 6.1 eV, 4.4 at 7.6 eV, 6.3 at 9.6 eV and 4.2 at 12.4 eV.", "Without the coupling, by the same functional and shift, absorption would reach 1 per μm at 6.25 eV, which is 0.04 eV above its band gap of 6.21 eV; the index at 589 nm would be 1.83; the Abbe number would be 38.3; a film's efficiency would be 0.0%."]}, "run_times": {"this_property": ["r²SCAN single point, 2 runs (12 atoms): 9 s (32 k-points) and 21 s (196 k-points) on 4 vCPUs (Intel Xeon).", "r²SCAN single point with band energies, 2 runs (12 atoms, 32 k-points): 21 s (bands at 25 k-points) and 34 s (bands at 51 k-points) on 4 vCPUs (Intel Xeon).", "HSE06 single point with band energies (12 atoms, 25 k-points, bands at 4 k-points): 21 s on 16 vCPUs (Intel Xeon).", "r²SCAN+SOC single point with band energies (12 atoms, 32 k-points, with a search for the band edges over many further k-points): 12 s on 16 vCPUs (Intel Xeon).", "r²SCAN+SOC single point with independent-particle optics (12 atoms, 81 k-points, 2,187-point k-mesh for the optics, 206 bands): 12 min on 16 vCPUs (Intel Xeon).", "r²SCAN single point with independent-particle optics (12 atoms, 81 k-points, 2,187-point k-mesh for the optics, 103 bands): 48 s on 16 vCPUs (Intel Xeon).", "r²SCAN single point with independent-particle optics (12 atoms, 81 k-points, 103 bands, k·p interpolation between the k-points): 53 s on 4 vCPUs (Intel Xeon).", "Together these used 3.7 vCPU-hours."]}}